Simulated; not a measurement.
{"material": "amorphous SiO₂/largely crystalline HfO₂ with an oxide layer of 75% Yb and 25% Be", "family": "dipole layers between amorphous silica and largely crystalline hafnia", "design": {"dopant": "Be", "codopant": "Yb", "share": 75}, "added_cations_1e14_per_cm2": {"Be": 1.81, "Yb": 5.44}, "method": "Learned potentials made this structure. NEP89 quenched the two films, and PET-MAD relaxed them, and then, with every mass set to 25 u, melted the middle of the stack at 5000 K, held it at 3200 K for 4.5 ps, cooled it to 1400 K in 9 ps and then to 100 K, and relaxed it. r²SCAN in VASP at 420 eV (PAW, Γ point, dipole correction) then relaxed it for up to 12 steps, towards 0.12 eV/Å. Atoms tagged 0 stayed where the potentials put them, and those tagged 2 moved as one body. A threshold shift is the vacuum step of a blank, which is the same stack with a layer of HfO₂, less this stack's. The learned potential is poor for open 4f shells, so it melted Lu in place of Yb, and only the DFT relaxation tells the two apart. There Yb is trivalent, with its 4f electrons held in the core, so their levels are left out of the gap. Our DFT code has no PAW file of Eu, Gd or Yb with 4f in the core, so VASP calculated these cells. The undoped ones are our DFT code's.", "check_against_measurements": "This method missed its check: for six elements, differences between mean shifts were 0.32 V off, where 0.25 was allowed and predicting no change gives 0.44. That supports a large change's direction, and not its size. The other quantities are unchecked. No measured shift was compared for Be. No measured shift was compared for Yb.", "limits": "There is no silicon channel, gate metal or fixed charge, and the layer was put at the interface by hand. The potentials have no explicit long-range electrostatics. PET-MAD's energies favour large dipoles more than r²SCAN's do, so it probably exaggerates differences between layers. The slab's free faces can set its gap. The melt's height is fixed by an assumed volume for each oxide, which the added thickness mostly repeats.", "note": "This is one small glass. Its step scatters from glass to glass by 0.6 to 1.2 V, depending on the layer, so only the mean of many is a prediction. A state's shares are of its weight inside VASP's PAW spheres, and another division would give other shares.", "zero_of_the_shifts": "The blank only adds HfO₂ to HfO₂, which should shift nothing, yet its vacuum step lies 0.26 ± 0.05 V from that of the stack with no layer, for an unknown cause. So the zero of these shifts is unsure by about that much, and those from the blank were mostly more negative than the measured ones.", "threshold_shift_of_all_cells_V": {"mean": -0.31, "standard_error": 0.082, "cells": 125, "mean_from_the_stack_with_no_layer": -0.051}, "r2SCAN": {"vacuum_step_hafnia_less_silica_eV": -1.721, "slab_gap_eV": 4.083, "highest_filled_state_shares": {"O": 0.95, "Si": 0.01, "Hf": 0.01, "Yb": 0.04, "Be": 0.0}, "lowest_empty_state_shares": {"O": 0.14, "Si": 0.0, "Hf": 0.86, "Yb": 0.0, "Be": 0.0}, "threshold_shift_V": 0.099, "largest_force_left_eV_per_angstrom": 0.101, "dopants": {"Be": {"effective_coordination_number": 2.94, "oxygen_bond_angstrom": 1.562, "share_of_its_oxygens_on_Si": 0.33, "share_of_its_oxygens_on_Hf": 0.83}, "Yb": {"effective_coordination_number": 5.1, "oxygen_bond_angstrom": 2.2, "share_of_its_oxygens_on_Si": 0.61, "share_of_its_oxygens_on_Hf": 0.61}}, "Si_O_Si_bridges": 38, "oxygens_on_one_Si": 20, "O_O_bonds": 0}, "structure_from_the_learned_potentials": {"cell_angstrom": [10.5, 10.5, 28.0], "elements": "O Si O Si O O O Si Si Si Si O O O O O O O Si O O O O O O O O Si Si O O O Si Si Si Si O O O O O Si O Si Si O O Si O O O Si Si Si O O Si O O O O O O O O O O Si Si O O Si O O O O Hf O Hf O Hf O O O O O O O Hf O O O O Hf O Hf Hf Hf Hf Hf O O O O O O O O Hf Hf O O O O O O O O Hf Hf O O Hf O Hf O O Hf O Hf O Hf O O Hf O Hf O Hf Hf O Hf O O Yb Yb Be O Be O O Yb O Yb O O O O O Yb Yb O O", "tags": "1110001101110111100011001101110100101100111100011110000000010000010000011221121111111212211212212211222212111121112221121222222221121121221211221111111111111111111", "positions_angstrom": [[5.734, 1.328, 17.238], [1.275, 10.468, 11.738], [6.316, 2.342, 9.766], [8.991, 2.382, 6.127], [5.299, 9.043, 7.026], [9.316, 6.219, 5.041], [7.534, 9.949, 16.303], [9.388, 1.856, 11.041], [4.609, 7.704, 7.609], [10.028, 5.316, 12.915], [5.032, 1.904, 10.803], [8.441, 1.728, 15.358], [9.418, 9.768, 7.389], [0.246, 1.224, 11.705], [7.298, 5.169, 9.556], [5.868, 6.054, 11.521], [10.493, 4.019, 13.752], [3.86, 3.095, 7.915], [1.38, 1.75, 6.486], [6.755, 5.609, 5.034], [6.918, 7.137, 14.921], [4.86, 7.64, 9.212], [10.026, 8.776, 5.04], [5.055, 3.831, 5.775], [5.099, 3.106, 11.937], [8.77, 1.236, 9.648], [8.08, 2.36, 7.481], [4.616, 6.571, 10.459], [0.307, 4.642, 10.115], [8.772, 7.506, 11.658], [10.437, 7.407, 7.239], [10.118, 6.63, 13.86], [5.292, 5.45, 5.707], [2.692, 6.386, 6.058], [2.708, 0.953, 9.212], [8.342, 5.941, 8.667], [1.826, 9.976, 15.461], [9.879, 5.619, 9.218], [0.071, 2.704, 6.4], [8.96, 0.892, 5.423], [3.526, 1.99, 10.198], [8.901, 0.194, 15.756], [9.876, 3.334, 10.478], [9.538, 8.834, 11.22], [9.948, 10.167, 5.891], [8.339, 5.241, 7.226], [8.464, 3.611, 5.208], [7.478, 1.567, 8.765], [8.37, 5.13, 12.608], [10.07, 0.439, 16.919], [0.466, 5.389, 11.565], [4.161, 2.634, 6.393], [5.199, 0.071, 7.541], [8.218, 5.172, 5.607], [0.951, 0.298, 5.888], [2.693, 2.35, 5.721], [10.4, 7.28, 5.608], [2.547, 5.174, 7.151], [3.906, 0.121, 8.52], [10.151, 8.765, 9.701], [8.208, 7.57, 8.508], [5.4, 6.366, 7.074], [3.919, 6.022, 5.024], [6.625, 0.3, 8.249], [1.715, 1.569, 8.05], [1.959, 10.456, 10.252], [4.995, 1.237, 6.415], [9.597, 8.398, 8.239], [3.162, 4.442, 8.479], [3.12, 7.67, 6.952], [1.366, 6.71, 5.207], [3.723, 6.549, 15.219], [5.381, 6.247, 19.288], [1.832, 9.714, 22.972], [1.833, 6.216, 22.976], [8.258, 6.002, 18.23], [4.511, 4.517, 18.832], [1.831, 2.714, 22.972], [6.881, 6.039, 16.714], [5.889, 2.799, 14.701], [4.496, 0.863, 18.678], [7.959, 4.527, 15.858], [2.81, 4.995, 18.098], [6.602, 8.065, 17.572], [4.184, 7.883, 14.375], [4.237, 4.467, 20.962], [0.212, 6.196, 19.258], [9.487, 4.472, 20.961], [2.983, 7.965, 22.548], [2.543, 7.961, 18.272], [5.389, 9.687, 19.357], [9.491, 7.964, 20.963], [1.734, 4.251, 9.38], [2.98, 0.965, 22.545], [6.758, 0.967, 21.159], [7.254, 6.97, 12.805], [0.397, 9.714, 21.442], [5.648, 6.216, 21.447], [1.64, 9.691, 17.467], [4.253, 3.249, 13.866], [9.484, 0.971, 20.96], [1.512, 4.467, 21.158], [9.524, 9.718, 22.91], [9.522, 2.719, 22.912], [0.147, 4.652, 17.119], [9.525, 6.216, 22.918], [4.719, 6.732, 16.562], [0.306, 9.812, 19.2], [1.415, 6.281, 17.521], [9.511, 4.395, 18.771], [6.762, 4.468, 21.156], [2.155, 6.727, 15.629], [0.098, 2.697, 19.355], [0.175, 8.02, 16.973], [4.234, 0.966, 20.962], [7.084, 6.216, 22.975], [4.274, 9.717, 22.92], [8.631, 10.097, 11.547], [6.823, 2.723, 16.445], [8.229, 0.967, 22.544], [2.61, 0.733, 18.206], [4.274, 6.214, 22.916], [8.234, 7.965, 22.546], [1.517, 7.966, 21.156], [2.98, 4.464, 22.546], [7.081, 2.718, 22.973], [6.764, 7.965, 21.158], [5.644, 2.717, 21.446], [7.083, 9.715, 22.973], [9.509, 0.994, 18.846], [2.964, 1.966, 14.464], [5.645, 9.715, 21.447], [9.405, 9.828, 14.517], [5.108, 2.69, 19.371], [0.394, 2.717, 21.443], [8.193, 9.913, 18.84], [8.232, 4.467, 22.546], [1.508, 0.966, 21.156], [4.586, 8.014, 18.534], [0.396, 6.217, 21.446], [8.434, 2.71, 18.009], [5.644, 8.865, 15.581], [4.239, 7.972, 20.965], [4.271, 2.716, 22.914], [9.755, 3.518, 15.522], [4.313, 9.142, 12.518], [7.214, 9.509, 17.769], [5.508, 10.256, 14.258], [2.428, 0.529, 14.421], [4.1, 5.236, 9.574], [3.977, 5.127, 14.492], [9.315, 7.974, 18.785], [3.703, 7.429, 11.453], [0.449, 8.348, 14.635], [0.455, 9.077, 12.101], [4.344, 9.423, 17.025], [2.432, 10.446, 12.887], [5.82, 4.348, 17.274], [5.346, 0.497, 11.511], [7.131, 0.278, 12.802], [7.105, 4.078, 11.248], [8.119, 2.173, 12.023], [6.413, 8.679, 12.492]]}, "structure_after_r2SCAN": {"cell_angstrom": [10.5, 10.5, 28.0], "elements": "O Si O Si O O O Si Si Si Si O O O O O O O Si O O O O O O O O Si Si O O O Si Si Si Si O O O O O Si O Si Si O O Si O O O Si Si Si O O Si O O O O O O O O O O Si Si O O Si O O O O Hf O Hf O Hf O O O O O O O Hf O O O O Hf O Hf Hf Hf Hf Hf O O O O O O O O Hf Hf O O O O O O O O Hf Hf O O Hf O Hf O O Hf O Hf O Hf O O Hf O Hf O Hf Hf O Hf O O Yb Yb Be O Be O O Yb O Yb O O O O O Yb Yb O O", "tags": "1110001101110111100011001101110100101100111100011110000000010000010000011221121111111212211212212211222212111121112221121222222221121121221211221111111111111111111", "positions_angstrom": [[5.701, 1.427, 16.939], [1.278, 10.506, 11.672], [6.294, 2.392, 9.685], [8.991, 2.382, 6.127], [5.299, 9.043, 7.026], [9.316, 6.219, 5.041], [7.428, 10.02, 16.057], [9.403, 1.912, 10.987], [4.609, 7.704, 7.609], [10.0, 5.37, 12.812], [5.006, 1.95, 10.699], [8.276, 1.786, 15.052], [9.418, 9.768, 7.389], [0.256, 1.259, 11.649], [7.293, 5.188, 9.561], [5.821, 6.059, 11.494], [10.471, 4.033, 13.584], [3.86, 3.095, 7.915], [1.38, 1.75, 6.486], [6.755, 5.609, 5.034], [6.868, 7.213, 14.72], [4.872, 7.647, 9.206], [10.026, 8.776, 5.04], [5.055, 3.831, 5.775], [5.038, 3.167, 11.803], [8.776, 1.283, 9.613], [8.08, 2.36, 7.481], [4.583, 6.574, 10.436], [0.324, 4.682, 10.074], [8.795, 7.537, 11.593], [10.437, 7.407, 7.239], [10.078, 6.656, 13.788], [5.292, 5.45, 5.707], [2.692, 6.386, 6.058], [2.693, 0.94, 9.184], [8.342, 5.941, 8.667], [1.72, 10.081, 15.242], [9.882, 5.64, 9.186], [0.071, 2.704, 6.4], [8.96, 0.892, 5.423], [3.471, 1.997, 10.168], [8.77, 0.275, 15.492], [9.91, 3.374, 10.445], [9.558, 8.858, 11.159], [9.948, 10.167, 5.891], [8.339, 5.241, 7.226], [8.464, 3.611, 5.208], [7.469, 1.578, 8.745], [8.351, 5.181, 12.507], [9.96, 0.579, 16.61], [0.483, 5.469, 11.501], [4.161, 2.634, 6.393], [5.199, 0.071, 7.541], [8.218, 5.172, 5.607], [0.951, 0.298, 5.888], [2.693, 2.35, 5.721], [10.4, 7.28, 5.608], [2.547, 5.174, 7.151], [3.906, 0.121, 8.52], [10.214, 8.754, 9.673], [8.208, 7.57, 8.508], [5.4, 6.366, 7.074], [3.919, 6.022, 5.024], [6.625, 0.3, 8.249], [1.715, 1.569, 8.05], [1.943, 10.416, 10.192], [4.995, 1.237, 6.415], [9.597, 8.398, 8.239], [3.162, 4.442, 8.479], [3.12, 7.67, 6.952], [1.366, 6.71, 5.207], [3.643, 6.684, 14.964], [5.283, 6.342, 18.951], [1.741, 9.833, 22.604], [1.742, 6.335, 22.608], [8.178, 6.089, 17.967], [4.397, 4.628, 18.492], [1.739, 2.832, 22.605], [6.805, 6.119, 16.474], [5.772, 2.995, 14.445], [4.416, 0.96, 18.327], [7.906, 4.614, 15.63], [2.709, 5.164, 17.786], [6.566, 8.14, 17.344], [4.144, 7.997, 14.129], [4.146, 4.585, 20.595], [0.118, 6.329, 18.932], [9.395, 4.59, 20.594], [2.891, 8.083, 22.18], [2.46, 8.101, 17.949], [5.33, 9.801, 19.015], [9.399, 8.082, 20.595], [1.744, 4.257, 9.372], [2.888, 1.083, 22.177], [6.666, 1.085, 20.791], [7.226, 7.02, 12.663], [0.305, 9.833, 21.075], [5.556, 6.334, 21.079], [1.507, 9.801, 17.22], [4.11, 3.377, 13.654], [9.392, 1.089, 20.592], [1.421, 4.585, 20.79], [9.432, 9.837, 22.543], [9.43, 2.837, 22.545], [0.076, 4.784, 16.82], [9.434, 6.334, 22.55], [4.642, 6.86, 16.308], [0.193, 9.942, 18.883], [1.305, 6.413, 17.212], [9.441, 4.516, 18.448], [6.67, 4.586, 20.789], [2.074, 6.896, 15.357], [0.013, 2.812, 19.012], [0.057, 8.14, 16.702], [4.142, 1.084, 20.595], [6.993, 6.334, 22.608], [4.183, 9.836, 22.552], [8.649, 10.125, 11.432], [6.724, 2.853, 16.147], [8.137, 1.085, 22.176], [2.531, 0.817, 17.895], [4.183, 6.332, 22.548], [8.142, 8.084, 22.179], [1.426, 8.084, 20.789], [2.888, 4.582, 22.179], [6.989, 2.836, 22.606], [6.673, 8.083, 20.791], [5.552, 2.836, 21.078], [6.992, 9.833, 22.605], [9.388, 1.126, 18.521], [2.91, 2.068, 14.356], [5.554, 9.833, 21.08], [9.252, 9.881, 14.261], [4.994, 2.801, 19.017], [0.303, 2.835, 21.076], [8.094, 10.06, 18.549], [8.14, 4.585, 22.178], [1.417, 1.084, 20.788], [4.491, 8.113, 18.228], [0.305, 6.336, 21.079], [8.362, 2.829, 17.688], [5.608, 8.948, 15.328], [4.148, 8.09, 20.598], [4.179, 2.834, 22.547], [9.694, 3.525, 15.327], [4.318, 9.228, 12.297], [7.058, 9.635, 17.54], [5.453, 10.351, 14.033], [2.415, 0.622, 14.278], [4.099, 5.238, 9.56], [3.865, 5.245, 14.268], [9.144, 8.081, 18.439], [3.638, 7.442, 11.387], [0.386, 8.438, 14.404], [0.46, 9.119, 12.08], [4.341, 9.542, 16.75], [2.473, 10.533, 12.766], [5.716, 4.454, 16.968], [5.376, 0.544, 11.365], [7.158, 0.314, 12.686], [7.055, 4.088, 11.226], [8.121, 2.214, 11.956], [6.41, 8.725, 12.327]]}, "run_times": ["melt and quench of 2 cells with the learned potential PET-MAD, 64 runs (163 atoms): 3,358 to 9,322 s each on 4 vCPUs (AMD EPYC).", "r²SCAN relaxation in VASP, 128 runs (163 atoms): 1,114 to 22,033 s each on 16 vCPUs (AMD EPYC, Intel Xeon).", "HSE06 single point in VASP, 4 runs (163 atoms): 1,211 to 2,397 s each on 16 vCPUs (AMD EPYC, Intel Xeon)."]}